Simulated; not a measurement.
{"step": "Rh(acac)(cod)* → Rh(acac)* + cod*", "covered_by": "acac*, 2 in the cell, or 1.1 a nm²", "abbreviations": {"acac": "acetylacetonate, C5H7O2", "cod": "1,5-cyclooctadiene, C8H12"}, "face": "Rh(211)", "about": "Part of a network of reactions for the thermal atomic layer deposition of Rh on itself. The slab was cut from the crystal at rev-vdW-DF2's lattice (a = 3.811 Å), and is 8.4 Å thick, with its lowest 50% of atoms held. It has (111) terraces three atoms wide, between (100) steps. In rev-vdW-DF2's tests of this slab with Cl, CO and an adatom, a finer k-mesh than the energies' moved an energy of adsorption by up to 0.02 eV (1.3%), a wider cell (where the site was the same) by 0.006 eV (0.4%), and more held layers by 0.03 eV (1.7%), where the percentages are of those energies' mean size. The clean slab has no moment in rev-vdW-DF2, but r²SCAN+rVV10 has a magnetic state that is 2 meV an atom lower, which isn't used.", "method": "Plane-wave PAW DFT in our DFT code. rev-vdW-DF2 made the structures and vibrations, from starts that learned potentials proposed, and r²SCAN+rVV10, optB88-vdW and RPBE are single points on those structures. optB88-vdW is close kin to rev-vdW-DF2, so their agreement shows little. RPBE has no dispersion, so it binds large fragments too weakly, to the slab and to each other. A star marks what is adsorbed. Energies are electronic, with no zero-point energy unless they say so. PET-MAD ran with D3 dispersion. The slab is Rh120, with its lowest 60 atoms held, in a cell of 1.78 nm² by 27.5 Å, with a dipole correction. Its k-mesh is 2×2 shifted for structures and 2×2 shifted for energies, which are extrapolated from a Gaussian smearing of 0.2 eV. Each energy had a search for lower electronic states. rev-vdW-DF2's also tested for a magnet, and the other methods have spin only where it found one. In a bond or a structure the slab's atoms are marked (s) and the layer's (l), and z is from the slab's highest atom under the layer alone. Atoms count as bonded within 1.22 times the sum of their covalent radii plus 0.1 Å, and hollows of different stacking aren't told apart. Wavenumbers are with the slab held still, so by the reduced mass the stretch of a bond to one of its atoms is too low, by up to about half where that atom is much the lighter. The layer is held still too, so the stretch of a heavy atom's bond to one of its light atoms can be several times too low. The layer's copies are spectators, and whatever the equation names is added to them. Every structure has that same count, which stay whole on the slab but are arranged anew, and its energy is taken against the layer alone, as its own search arranged it, which needn't be the lowest way. What is added can squeeze the spectators into the rest of a small cell, which can cost more than on a wide face at this coverage. Only a metal atom that is added, bare or in a complex, may bond to spectators, and not if one of its ligands is their like. Any other bond to one counts as another species, and so as another step. Whether such a layer would form, or last at a process's temperature, isn't tested here. Each reactant and product is at its lowest found, in a cell of its own with the whole layer. But Rh(acac)(cod)* was sought by landing the free molecule, so a lower form may lie behind a barrier. A path may pass through such a form, and the values still count from the given one.", "the_layer_alone_in_rev-vdW-DF2": {"copies_by_their_bonds": {"C to 1 Rh (×2); O to 1 Rh (×2)": 2}}, "search": "The learned potential PET-MAD began 32 scans, tried tops in 48 further arrangements of the spectators, and refined the lowest. A further search put DFT's top on the clean face among the spectators. Another search began from a low pose of Rh(acac)(cod)* that DFT had relaxed. DFT tried only the lowest few paths, and a lower one may exist. Moves between sites, of the spectators too, are taken to be faster than the step.", "known_errors": ["Against 15 barriers of small molecules on Ru, Rh, Ir and NiAl, derived from measurements (three are those of functionals that match molecular beams, one of them RPBE), the mean absolute error was 0.41 eV (46% of the mean size) in rev-vdW-DF2, 0.50 (55%) in r²SCAN+rVV10, 0.35 (39%) in optB88-vdW and 0.16 (18%) in RPBE. On average rev-vdW-DF2 put the 7 from the gas 0.56 eV (77%) too low, the 5 splittings on the surface 0.29 eV (31%) too low and the 3 recombinations 0.28 eV (22%) too high. In rev-vdW-DF2, 29 differences between them of over 0.2 eV (0.87 on average) were 58% off, and 86% had the right sign. So rev-vdW-DF2 missed our pass mark (0.2 eV and 25%, with differences under 50% off and 85% right in sign). RPBE met it. Trends between faces are barely tested. No measured case had a halogen, a precursor or a large ligand, or was on Mo or a silicide.", "In all 26 whole reactions that were checked against tabulated enthalpies (of metal halides, carbonyls and RuO₄), all four methods put the way from the gaseous precursor to the film too far uphill, by a mean 1.6 to 1.9 eV a molecule (47% to 57% of the mean size). Their spread doesn't show this error, and how it's shared among the steps is unknown.", "That check is of clean faces. Among spectators only two values were checked, water's binding among O on Ru and CO's barrier to burning among O on Rh (with 0.44 of a layer, against the measured 0.5), and the mean absolute error was 0.18 eV (20% of the mean size) in rev-vdW-DF2, 0.33 (37%) in r²SCAN+rVV10, 0.18 (21%) in optB88-vdW and 0.27 (30%) in RPBE. These are too few for a pass.", "A lower arrangement may exist. A fragment that is no step's reactant has seldom had such a start.", "Of 161 random states and tops on covered faces, a search twice as long from another seed found one lower by over 0.1 eV for 29 (18%), by 1.12 eV at most, and only a higher one for 25. It found one for 1 of the 2 that had none.", "In 14 random cases with no spin in the narrower cells, VASP's r²SCAN+rVV10 gave the saddles' heights over their two ends within 0.008 eV of this program's on average (1.0% of their mean size), and 0.04 eV at worst."], "outcome": "The top is a saddle that was converged on DFT's forces, with a negative curvature along its mode. DFT relaxations from its two sides gave the structures before and after it. Those could stop at 0.05 eV/Å, so either may be a shelf and no true minimum. It's the highest point of a path of several stages, not all of which DFT followed. The Rh–C distance is already 2.66 Å in the minimum before this saddle, which is past what counts as a bond. DFT also followed that first stretch, and its top lies 0.24 eV lower in rev-vdW-DF2.", "top_above_the_reactants_eV": {"covered": {"rev-vdW-DF2": 1.11, "r²SCAN+rVV10": 1.25, "optB88-vdW": 1.03, "RPBE": 0.96, "range": "0.29 eV, 27% of their mean size (0.22 eV without RPBE)"}, "clean": {"rev-vdW-DF2": 0.58, "r²SCAN+rVV10": 0.65, "optB88-vdW": 0.45, "RPBE": 0.35}}, "top_above_the_free_molecule_eV": {"covered": {"rev-vdW-DF2": -2.37, "r²SCAN+rVV10": -2.95, "optB88-vdW": -2.53, "RPBE": 1.3, "range": "4.25 eV, 186% of their mean size (0.58 eV without RPBE)", "signs": "differ, but only by RPBE's"}, "clean": {"rev-vdW-DF2": -2.93, "r²SCAN+rVV10": -3.6, "optB88-vdW": -3.0, "RPBE": 0.19}}, "rise_of_the_top_from_the_clean_face_eV": {"rev-vdW-DF2": 0.56, "r²SCAN+rVV10": 0.65, "optB88-vdW": 0.47, "RPBE": 1.1, "range": "0.63 eV, 91% of their mean size (0.18 eV without RPBE)", "signs": "agree"}, "entrance": "PET-MAD pressed the molecule through the layer onto the slab and lifted it off in several ways, and DFT relaxed only the highest point of the lowest one or two, with the height of its centre held and springs that keep its bonds from stretching far, which can raise it. A point whose layer then moved by over 0.8 Å is passed over, so the easiest way in may be lower. It lay 4.2 Å from the slab, and at -0.28 eV against the free molecule in rev-vdW-DF2. So no clear barrier over the gas was seen, but the potential may hide one further in. The layer moved by up to 0.3 Å in that relaxation, so a point further in may lie higher.", "rates": {"about": "By transition-state theory, at kT/h over the highest in free energy of the top and the two sides, with no tunnelling, diffusion or count of equivalent paths. Where two fragments meet, a constant is per site, and is to be multiplied by both coverages. The adsorbate's atoms vibrate harmonically on a rigid slab, with imaginary modes and those under 50 cm⁻¹ raised to that, which understates the entropy of what is loosely bound. They leave out the layer's own vibrations and the entropy of its arrangements. The products apart have no energy here, so no rise to them is counted.", "°C": [200, 300, 400], "forward": {"rev-vdW-DF2_zero_point_change_to_the_top_eV": -0.03, "rev-vdW-DF2_prefactor_over_the_top_at_300_°C_per_s": "1.9e+13", "log10_rate_constant_per_s": {"rev-vdW-DF2": [1.7, 3.8, 5.2], "r²SCAN+rVV10": [0.2, 2.5, 4.2], "optB88-vdW": [2.5, 4.4, 5.8], "RPBE": [3.3, 5.1, 6.3], "range": [3.1, 2.6, 2.1], "range_without_RPBE": [2.3, 1.9, 1.6]}}, "from_the_gas": {"about": "Of an ideal gas that is trapped at every collision, and then either leaves or takes this step, on 15 sites a nm². It assumes a free way to where the path begins, which may be a ready hole in the layer, so the real chance may be orders of magnitude lower.", "collisions_per_site_and_s_at_10_Pa": [4600.0, 4200.0, 3800.0], "log10_chance_per_collision_if_the_way_in_is_free": {"rev-vdW-DF2": [0.0, 0.0, 0.0], "r²SCAN+rVV10": [0.0, 0.0, 0.0], "optB88-vdW": [0.0, 0.0, 0.0], "RPBE": [-19.0, -16.7, -15.0], "range": [19.0, 16.7, 15.0], "range_without_RPBE": [0.0, 0.0, 0.0]}}}, "in_rev-vdW-DF2": {"apart": {"Rh(acac)(cod)*": "Rh to 5 Rh; O to 1 Rh (×2); C to 1 Rh (×2); C to 2 Rh; H to 1 Rh"}, "along_the_path": {"before": {"eV_against_the_top_on_the_structures_mesh": -0.29, "parting_Rh1–C28_Å": 2.66, "bonded": "Rh to 4 Rh; C to 1 Rh (×5); C to 2 Rh; O to 1 Rh"}, "top": {"eV_against_the_top_on_the_structures_mesh": 0.0, "parting_Rh1–C28_Å": 3.54, "bonded": "Rh to 4 Rh; C to 1 Rh (×5); O to 1 Rh; H to 1 Rh; C to 2 Rh"}, "after": {"eV_against_the_top_on_the_structures_mesh": -0.16, "parting_Rh1–C28_Å": 3.91, "bonded": "Rh to 4 Rh; C to 1 Rh (×5); O to 1 Rh; C to 2 Rh; H to 1 Rh"}}, "at_the_top": {"bonds_to_the_slab_Å": {"Rh1–Rh(s)": [2.47, 2.56, 2.71, 2.79], "C8–Rh(s)": [2.19], "C10–Rh(s)": [2.41], "O15–Rh(s)": [2.06], "C16–Rh(s)": [2.14], "C18–Rh(s)": [2.15], "H19–Rh(s)": [2.01], "C26–Rh(s)": [2.52, 2.54], "C28–Rh(s)": [2.16]}, "own_bonds_Å": {"C2–C6": 1.51, "Rh1–O7": 2.08, "C6–O7": 1.27, "C6–C8": 1.44, "C8–C10": 1.46, "C10–C11": 1.51, "C10–O15": 1.3, "C16–C18": 1.42, "C18–C20": 1.52, "C20–C23": 1.54, "C23–C26": 1.52, "C26–C28": 1.43, "C28–C30": 1.52, "C16–C33": 1.5, "C30–C33": 1.53}, "bader_charge_e": -0.46, "bader_charges_e": {"Rh1": 0.23, "C2": -0.0, "C6": 0.79, "O7": -1.1, "C8": -0.13, "C10": 0.68, "C11": 0.01, "O15": -1.02, "C16": -0.08, "C18": -0.13, "C20": 0.06, "C23": 0.03, "C26": -0.12, "C28": -0.1, "C30": 0.05, "C33": 0.04}, "work_function_eV": {"the_layer_alone": 4.69, "with_it": 3.87}, "wavenumbers_cm-1": "51i 48 66 68 88 91 98 107 118 135 140 151 155 172 177 189 200 213 262 276 283 289 306 347 366 368 387 403 474 485 494 525 574 619 627 642 695 730 786 797 818 828 832 855 871 887 933 951 963 973 986 991 996 997 1002 1047 1114 1142 1148 1149 1179 1186 1190 1222 1229 1283 1297 1308 1320 1324 1329 1333 1335 1339 1359 1373 1384 1404 1407 1415 1416 1418 1421 1432 1444 1446 2582 2736 2835 2865 2884 2908 2910 2912 2928 2942 2956 2964 2989 2992 2998 3017 3033 3049 3070", "to_the_nearest_spectators_Å": ["H29–O(l) 2.34", "H4–O(l) 2.46"], "structure_Å": "Rh1 0.00 0.00 0.80; C2 2.53 -1.11 3.01; H3 2.46 -1.84 2.19; H4 3.47 -1.28 3.54; H5 1.67 -1.28 3.68; C6 2.42 0.29 2.45; O7 1.25 0.76 2.28; C8 3.61 1.06 2.19; H9 4.54 0.59 2.53; C10 3.67 2.51 2.07; C11 4.98 3.18 2.45; H12 5.05 3.21 3.55; H13 5.00 4.20 2.06; H14 5.83 2.62 2.05; O15 2.62 3.27 1.95; C16 -2.33 2.85 1.83; H17 -1.59 3.63 1.57; C18 -3.69 3.28 1.86; H19 -3.80 4.40 1.85; C20 -4.76 2.61 2.70; H21 -4.35 2.47 3.72; H22 -5.60 3.32 2.81; C23 -5.38 1.30 2.20; H24 -5.97 0.87 3.04; H25 -6.13 1.54 1.43; C26 -4.55 0.13 1.67; H27 -5.22 -0.71 1.42; C28 -3.27 -0.28 2.13; H29 -3.15 -1.37 2.25; C30 -2.46 0.53 3.12; H31 -3.12 0.81 3.97; H32 -1.70 -0.15 3.56; C33 -1.69 1.75 2.62; H34 -0.84 1.41 1.98; H35 -1.16 2.21 3.48; Rh(s) -0.60 0.08 -1.59; Rh(s) 1.26 1.80 -0.78; Rh(s) 1.85 -0.83 -0.76; Rh(s) -2.68 -0.27 0.05; Rh(s) 3.71 0.93 0.00; Rh(s) 3.11 3.58 -0.02; Rh(s) -3.26 2.33 -0.02; Rh(s) -3.91 4.93 -0.09; Rh(s) -5.15 0.53 -0.76; O(l) -1.97 -3.36 1.94; O(l) 5.23 -1.86 1.92"}}, "notes": ["In RPBE the reactant lies above the free molecule at this structure, so barriers and rates from that state mean little there."], "run_times": ["a search for a fragment's layers with the learned potential PET-MAD (260 atoms): 11,988 s on 16 vCPUs (AMD EPYC).", "anneals by molecular dynamics, and relaxations with a learned potential, and not DFT (148 atoms): 128 s on one shared H100.", "relaxations with a learned potential, and not DFT (148 atoms): 3 s on one shared H100.", "rev-vdW-DF2 relaxation of a slab in our DFT code, 4 runs (148 atoms): 413 to 619 s each on 16 vCPUs (AMD EPYC).", "rev-vdW-DF2 single point on a slab in our DFT code, with a search for lower electronic states, 3 runs (148 to 183 atoms): 116 to 974 s each on 16 vCPUs (AMD EPYC, Intel Xeon).", "a search for a fragment's poses with the learned potential PET-MAD (155 atoms): 2,779 s on 16 vCPUs (AMD EPYC).", "a search for a step's saddles with the learned potential PET-MAD, 4 runs (155 to 183 atoms): 1,116 to 10,644 s each on 16 vCPUs (AMD EPYC, Intel Xeon).", "a search for a fragment's poses among spectators with the learned potential PET-MAD (183 atoms): 2,738 s on 16 vCPUs (AMD EPYC).", "rev-vdW-DF2 search for a saddle and its ends in our DFT code, with the learned potential PET-MAD choosing the steps, 3 runs (183 atoms): 2,779 to 6,019 s each on 16 vCPUs (AMD EPYC, Intel Xeon).", "r²SCAN+rVV10 single point on a slab in our DFT code, with a search for lower electronic states, 2 runs (148 to 183 atoms): 291 to 555 s each on 16 vCPUs (AMD EPYC, Intel Xeon).", "optB88-vdW single point on a slab in our DFT code, with a search for lower electronic states, 2 runs (148 to 183 atoms): 97 to 319 s each on 16 vCPUs (AMD EPYC, Intel Xeon).", "RPBE single point on a slab in our DFT code, with a search for lower electronic states, 2 runs (148 to 183 atoms): 86 to 133 s each on 16 vCPUs (AMD EPYC, Intel Xeon).", "rev-vdW-DF2 force constants of an adsorbate by finite differences in our DFT code, 6 runs (183 atoms): 2,257 to 3,309 s each on 16 vCPUs (AMD EPYC, Intel Xeon)."]}